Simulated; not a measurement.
{"formula": "TlMnPuCl6", "space_group": "P-31c", "property": "refractive index and optical absorption", "method": {"name": "r²SCAN+U+rVV10 by independent particles, moved to HSE06's gap, without excitons, local fields, phonons or spin–orbit coupling", "program": "dft", "known_error": "We have no test on magnets, and in our tests on 54 other crystals with direct gaps over 1.2 eV, it missed the refractive index measured below the gap by 3% on average."}, "notes": ["Spin–orbit coupling, which is left out, splits a partly filled f shell, and may change the gap and this spectrum markedly.", "The onsets share the error of HSE06's gap. We have no test on such magnets, and in our tests on four magnetic dioxides of actinides HSE06 missed the measured gap by 0.3 eV on average.", "The remaining notes are on the crystal's structure and ground state.", "A partly filled 5f shell has several states in r²SCAN, and a calculation can end in one that is up to 0.1 eV per atom above the lowest, with another gap and another ranking of the magnetic orders.", "r²SCAN puts the filled 5f levels of plutonium too high and the empty ones too low, so the real gap may be much wider than r²SCAN's, as it was by 1.5 to 2 eV in our tests of three dioxides.", "With spin–orbit coupling a gap in r²SCAN+U+rVV10 is usually too narrow, so it needn't be nearer the real one than the gap without.", "r²SCAN+U+rVV10 can choose the wrong magnetic order, or give one to a crystal that really has none."], "caution": "Some of these results are doubtful; see the notes after them.", "structure": {"cell": {"a": 6.894, "c": 13.206}, "sites": [["Tl", "2b", 0, 0, 0], ["Mn", "2c", "1/3", "2/3", 0.25], ["Pu", "2d", "2/3", "1/3", 0.25], ["Cl", "12i", 0.0198, 0.3827, 0.1374]], "relaxed_in": "r²SCAN+U+rVV10 (U = 1.7 eV on Mn)", "starting_structure": "a calculated one from the Alexandria database"}, "values": {"refractive_index_at_long_wavelengths": 1.73, "electronic_permittivity": 2.99, "refractive_index_at_589_nm": 1.75, "refractive_index_at_589_nm_by_polarisation": {"across c": 1.76, "along c": 1.74}, "birefringence_at_long_wavelengths": 0.025, "birefringence_at_589_nm": 0.027, "abbe_number": 44, "onset_of_direct_absorption_at_1_per_μm_eV": 3.94, "onset_above_band_gap_eV": 0.37, "onset_of_direct_absorption_at_10_per_μm_eV": 6.31, "direct_absorption_at_589_nm_per_μm": 0, "efficiency_of_an_ideal_solar_cell_0.5_μm_thick_by_direct_absorption_percent": 0.2}, "ground_state": {"method": "r²SCAN+U+rVV10", "program": "dft", "energy_above_hull_meV_per_atom": 62, "magnetic_order": "ferrimagnetic"}, "notes_on_the_results": {"notes": ["Every transition is moved up by 2.49 eV, which makes the least direct gap 3.57 eV, as in HSE06. That is also its band gap.", "The transition across r²SCAN+U+rVV10's least direct gap, at M, is forbidden or nearly so: its Kane energy 2|p|²/m is under 0.01 eV. No transition at that point up to 3.0 eV higher has a mean Kane energy of 1 eV.", "Direct absorption that is under 1 per μm, but can still matter in a thick piece, begins at the least direct gap of 3.57 eV.", "Some polarisation reaches 1 per μm at 3.78 eV, but from 4.00 to 5.36 eV none does, and only at 5.51 eV do they all. By axis, it is first reached at 3.91 eV across c and 5.48 eV along c. In between, the strongest absorption falls back to 0.00 per μm, at 4.74 eV.", "Up to 11 eV, the mean ε₂, smoothed by 0.1 eV, has peaks of 1.3 at 6.5 eV and 5.0 at 9.1 eV.", "The shift exceeds the gap that it corrects, so the strength of the absorption near the edge is uncertain. Where that absorption is strong, the index is uncertain too, even at long wavelengths. In a magnet one shift for all transitions is crude, and those within an ion's own shell, which colour many such crystals, are missing. Its magnetic order, with its orbitals, has less symmetry than the given structure, and so adds to any difference between polarisations. Domains, or warmth, would average that part out. With Tl and Pu, spin–orbit coupling could lower the edge by anything from almost nothing to about 1.2 eV, and no value from this spectrum is corrected for that. If p, d or f levels of Tl and Pu form a band edge, spin–orbit coupling mixes them, which can brighten a weak or forbidden transition, though not one that parity forbids, and can shrink the spread between polarisations. r²SCAN+U+rVV10 misplaces the f levels of Pu, so the transitions from or to them are unreliable.", "The order of its spins splits polarisations that the given structure makes alike, so the spread of the onsets is unsure, and the birefringence may owe something to that order.", "A weaker band lies below the main absorption, and the onset at 1 per μm may be either's.", "The remaining notes are on the crystal's structure and ground state.", "The ground state's moments on plutonium are the spins alone, without the orbital moments that spin–orbit coupling brings. The real moments on plutonium, and their order, may be quite different, or they may vanish.", "A distortion to a lower symmetry strains the crystal by up to 0.3% and shifts atoms by up to 0.03 Å, which is averaged out in the structure that is given."]}, "run_times": {"this_property": ["HSE06 single point with band energies (18 atoms, 18 k-points, bands at 4 k-points, spin-polarised): 6.7 min on 16 vCPUs (AMD EPYC).", "HSE06 single point with band energies (18 atoms, 18 k-points, bands at 4 k-points, spin-polarised): 8.9 min on 32 vCPUs (Intel Xeon).", "PBEsol+U single point, 2 runs (18 atoms, 9 k-points, spin-polarised): 25 to 48 s each on 4 vCPUs (Intel Xeon).", "PBEsol+U search for the lowest filling of the orbitals (18 atoms, 9 k-points, spin-polarised, light settings): 3.0 min on 4 vCPUs (Intel Xeon).", "r²SCAN+U+rVV10 single point with independent-particle optics, 2 runs (18 atoms, 75 k-points, spin-polarised): 58 s (1 k-point for the optics, 63 empty bands) and 27 min (129 empty bands, k·p interpolation between the k-points) on 16 vCPUs.", "Together these used 14 vCPU-hours."]}}